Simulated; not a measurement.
{"property": "migration barrier of a dopant or an impurity", "host": "LiTaO3", "host_structure": "rhombohedral", "guest": "Cl", "defect": "interstitial Cl", "charge": -1, "unpaired_electrons": 0, "choice_of_charge": "A rough first look in r²SCAN tried the charges +1 and −1. This one was taken as the lowest of those over part of the gap. It needn't be the stable one at a given Fermi level.", "definition": "The highest point of the lowest path that was found on which the guest can travel without end in at least one direction, counted from the defect's lowest form (a form is a relaxed local minimum), at a fixed charge and spin. As for diffusion in equilibrium, the path needn't pass through that form, though a guest that starts there has to get out of it first. The guest may take a host atom's site while that atom stays beside it (within 3.3 Å for the lowest form, unless the path has a lower one, and about 4.7 Å on the way, or 0.3 Å more in the larger cell). It leaves out the energy to form the defect, and any trapping at others.", "method": "Plane-wave PAW DFT in our DFT code, on the host's r²SCAN lattice, with the supercell fixed and all atoms free. Forms were relaxed from many starts and joined by climbing-image elastic bands, in r²SCAN at 420 eV, in 80 sites with one mean-value k-point. The search then went on from its low forms and hops in 250 sites with the Γ point. In all it took 265 relaxations and 222 bands in r²SCAN. r²SCAN's barrier is from single points on the deciding structures, at 520 eV with one mean-value k-point. HSE06's adds to each of those the change from r²SCAN to HSE06 in the 80-site cell, where both relaxed the forms and the bands. HSE06 had no search of its own. The barrier has no spin polarisation. Single points at 420 eV, with the searches' k-points, then tested the lowest form and the highest saddle against r²SCAN's triplet and, if that lay under 2.5 eV above, against a start with opposite spins. Warnings about magnetism can come from those. A charged cell has a uniform background, and no correction, which would nearly cancel in a barrier. There is no zero-point, thermal, spin–orbit or added dispersion term.", "known_errors": "Against measured barriers of interstitials, r²SCAN missed 13 in covalent semiconductors, mostly silicon, by 0.11 eV on average (at worst 0.75 too low); 5 of H, Li and He in TiO₂, SnO₂ and In₂O₃ by 0.42 eV on average (at worst 1.15 too low); and 10 loosely measured ones, most in nitrides, by 0.43 eV on average (at worst 1.15 too low). HSE06 did about as well. None was of a halogen or in HfO₂, ZrO₂ or Al₂O₃, and a measured barrier can include trapping or be along a harder direction. The search can miss a lower form or path. A second one, with other random starts and twice the effort, moved 3 of 97 barriers by over 0.1 eV. VASP, on the same structures, came within 0.02 eV of 18 r²SCAN barriers of closed-shell defects in hosts with a gap, on average, and 0.11 at worst.", "doubts": ["Some of these results are doubtful; see the notes after them."], "migration_barrier_eV": {"r2SCAN": 1.05, "HSE06": 1.02}, "r2SCAN_barrier_is_for_travel": "in all three dimensions", "directions": {"about": "These are r²SCAN's as relaxed, and those by extent count from form A. Directions and planes are in the conventional cell, and stand for their equivalents, which together may span more dimensions than one path does. All but the lowest had a lighter search, and so are upper bounds.", "r2SCAN_barriers_by_extent_of_travel_eV": {"in all three dimensions": 1.05}, "if_it_never_rests_on_a_host_site": {"r2SCAN_barrier_eV": 0.7, "from_a_form_whose_r2SCAN_energy_is_eV": 0.35, "which_is": "Cl 0.9 Å from a site of O, with a displaced O atom 2.4 Å from it. Nearest to the guest are 1 Li at 2.12 Å, 2 Ta at 2.43 to 2.54 Å, 3 O at 2.44 to 2.63 Å and 1 Li at 2.59 Å."}}, "path": {"about": "Structures and energies here are r²SCAN's as relaxed, before the final single points, and energies count from form A. A letter stands for all of a form's copies by symmetry, and a hop may be taken either way. Up to five of the lowest forms are listed, with those on the path. Other atoms than those named may lie well off their sites.", "forms": {"A": {"r2SCAN_energy_eV": 0.0, "is": "Cl on a site of O, with a displaced O atom 4.2 Å from it. Nearest to the guest are 2 Li at 2.23 to 2.42 Å, 2 Ta at 2.40 to 2.56 Å and 2 O at 2.65 to 2.78 Å."}, "B": {"r2SCAN_energy_eV": 0.05, "is": "Cl on a site of O, with a displaced O atom 4.2 Å from it. Nearest to the guest are 1 Li at 2.21 Å, 1 Li at 2.42 Å, 2 Ta at 2.43 to 2.53 Å and 1 O at 2.73 Å."}, "C": {"r2SCAN_energy_eV": 0.07, "is": "Cl 0.3 Å from a site of O, with a displaced O atom 4.2 Å from it. Nearest to the guest are 1 Li at 2.18 Å, 2 Ta at 2.44 to 2.50 Å and 1 Li at 2.57 Å."}, "D": {"r2SCAN_energy_eV": 0.15, "is": "Cl on a site of O, with a displaced O atom 3.2 Å from it. Nearest to the guest are 1 Li at 2.26 Å, 2 Ta at 2.45 to 2.48 Å, 1 Li at 2.47 Å and 1 O at 2.79 Å."}, "E": {"r2SCAN_energy_eV": 0.31, "is": "Cl on a site of O, with a displaced O atom 2.7 Å from it. Nearest to the guest are 1 Li at 2.22 Å, 2 Ta at 2.44 to 2.45 Å, 1 Li at 2.48 Å and 1 O at 2.73 Å."}, "F": {"r2SCAN_energy_eV": 0.35, "is": "Cl 0.9 Å from a site of O, with a displaced O atom 2.4 Å from it. Nearest to the guest are 1 Li at 2.12 Å, 2 Ta at 2.43 to 2.54 Å, 3 O at 2.44 to 2.63 Å and 1 Li at 2.59 Å."}, "G": {"r2SCAN_energy_eV": 0.35, "is": "Cl 0.9 Å from a site of O, with a displaced O atom 2.4 Å from it. Nearest to the guest are 1 Li at 2.12 Å, 2 Ta at 2.43 to 2.52 Å and 3 O at 2.44 to 2.62 Å."}, "H": {"r2SCAN_energy_eV": 0.37, "is": "Cl 0.4 Å from a site of O, with a displaced O atom 3.0 Å from it. Nearest to the guest are 1 Li at 2.22 Å, 2 Ta at 2.40 to 2.49 Å, 1 Li at 2.48 Å and 1 O at 2.74 Å."}, "I": {"r2SCAN_energy_eV": 0.84, "is": "Cl 0.8 Å from a site of Li, with a displaced Li atom 2.1 Å from it. Nearest to the guest are 1 Li at 2.15 Å, 2 Ta at 2.42 to 2.49 Å and 3 O at 2.43 to 2.53 Å."}}, "hops": [{"hop": 1, "between": ["D", "C"], "largest_moves": "O by 1.2 Å and O by 1.1 Å", "r2SCAN_energies_along_it_eV": [0.15, 0.34, 0.92, 0.41, 0.07]}, {"hop": 2, "between": ["A", "C"], "largest_moves": "O by 1.2 Å and O by 1.0 Å", "r2SCAN_energies_along_it_eV": [0.0, 0.08, 0.75, 0.45, 0.15, 0.07]}, {"hop": 3, "between": ["B", "A"], "largest_moves": "O by 1.6 Å", "r2SCAN_energies_along_it_eV": [0.05, 0.19, 0.58, 0.3, 0.16, 0.06, 0.0]}, {"hop": 4, "between": ["G", "B"], "largest_moves": "O by 1.3 Å, O by 1.2 Å and Cl by 0.7 Å", "r2SCAN_energies_along_it_eV": [0.35, 0.35, 0.4, 0.74, 1.05, 0.81, 0.24, 0.11, 0.05]}, {"hop": 5, "between": ["G", "F"], "largest_moves": "Li by 0.6 Å", "r2SCAN_energies_along_it_eV": [0.35, 0.35, 0.35, 0.35, 0.35]}, {"hop": 6, "between": ["F", "F"], "largest_moves": "Cl by 1.9 Å, O by 1.4 Å, O by 1.4 Å and Li by 1.0 Å", "r2SCAN_energies_along_it_eV": [0.35, 0.45, 0.51, 0.67, 0.79, 0.95, 0.7, 0.53, 0.45, 0.35]}, {"hop": 7, "between": ["F", "I"], "largest_moves": "Cl by 1.8 Å, Li by 1.1 Å and O by 1.1 Å", "r2SCAN_energies_along_it_eV": [0.35, 0.35, 0.46, 0.68, 0.96, 1.05, 0.99, 0.89, 0.84], "is_the_highest": true}, {"hop": 8, "between": ["I", "I"], "largest_moves": "Cl by 1.2 Å", "r2SCAN_energies_along_it_eV": [0.84, 0.89, 0.98, 1.05, 1.01, 0.94, 0.89, 0.84]}], "a_sequence_of_hops_that_repeats": [1, 2, 3, 4, 5, 6, 7, 8, 7, 5, 4, 3, 2, 1], "at_the_highest_saddle": "Nearest to the guest are 1 Li at 2.32 Å, 6 O at 2.43 to 2.78 Å, 3 Ta at 2.43 to 2.69 Å and 1 Li at 2.77 Å."}, "r2SCAN_as_relaxed_by_sites_in_the_supercell_eV": {"80": 0.77, "250": 1.05, "80, for the larger cell's form and saddle": 1.18}, "structures": {"about": "The cells are the host's r²SCAN ones. The atoms are those within 4.5 Å of the guest, in Å from it, as r²SCAN relaxed them. The saddle needn't lie beside the lowest form.", "space_group": "R3c (161)", "conventional_cell_ang": [[5.137, 0.0, 0.0], [-2.568, 4.449, 0.0], [0.0, 0.0, 13.802]], "supercell_ang": [[0.0, 0.0, -13.802], [0.0, 14.829, 4.601], [12.842, 7.414, -4.601]], "lowest_form": ["Cl 0.00 0.00 0.00", "Li 1.08 1.76 -0.83", "Ta 1.13 -1.77 1.16", "Li -1.69 -0.10 1.73", "Ta -1.91 0.11 -1.69", "O -0.47 1.44 -2.18", "O -2.33 1.50 -0.17", "O 1.59 -0.15 2.36", "O -2.63 -1.22 -0.08", "O -0.73 1.66 2.27", "O -0.60 -1.71 2.31", "O 2.61 -1.35 0.05", "O -1.11 -1.52 -2.32", "O 1.89 0.18 -2.34", "O 0.28 -3.03 0.02", "O 2.86 1.41 -0.02", "O -0.01 3.22 -0.01", "Li -1.64 -2.86 -0.66", "Li 0.90 -1.50 -2.94", "Ta -1.67 2.93 0.89", "Ta 0.90 1.43 3.24", "Ta 3.50 -0.03 -1.35", "Li 3.50 -0.01 1.65", "Ta 0.87 1.46 -3.63", "O 1.91 2.74 2.28", "O 1.60 2.97 -2.33", "O -2.26 0.70 -3.51", "O 1.88 -2.97 2.39", "O -3.59 -0.06 2.28", "O -3.82 0.08 -1.99", "O 1.91 -3.14 -2.29", "Li -1.58 2.95 -2.94", "Li 0.91 -1.50 4.11"], "highest_saddle": ["Cl 0.00 0.00 0.00", "Li 0.94 -0.58 2.04", "O -0.98 -1.34 -1.77", "Ta 0.85 -0.40 -2.25", "O -0.12 1.78 1.69", "O 1.70 1.29 -1.25", "Ta -1.66 -1.87 -0.06", "O -0.24 -2.21 1.44", "Ta 0.91 2.54 -0.02", "O -2.32 -0.41 1.37", "Li -1.81 1.21 -1.72", "O 1.85 -1.76 -1.10", "O -0.78 2.79 -0.93", "O 2.80 -0.48 1.38", "Ta -1.75 1.14 2.39", "O -0.20 0.91 -3.21", "O -0.70 -0.20 3.57", "O 2.46 2.36 1.30", "O -1.11 -3.61 -0.74", "Li 0.83 -3.45 -1.53", "O -3.41 -1.65 -0.85", "Ta 3.40 -1.89 0.01", "O -3.63 1.06 -0.92", "Li -1.69 -1.89 2.95", "O -2.77 2.43 1.41", "O 0.46 -1.76 -3.61", "Li 3.54 1.11 -1.64", "O 1.85 0.85 3.60", "O 2.49 -0.18 -3.32", "Li 0.79 2.53 3.21", "O 2.47 -3.17 1.34", "O -2.73 -0.13 -3.26", "Ta 0.86 -3.45 2.35", "Li -1.63 -1.81 -3.51", "Ta 3.44 1.08 2.32", "O 1.47 -1.89 3.59", "Li -4.23 -0.43 0.74", "O -2.69 -3.14 1.32", "O 0.28 4.17 1.20", "Li -1.67 4.02 0.72", "O 1.87 3.93 -0.92"]}, "notes_on_the_results": {"doubts": ["In r²SCAN another form that isn't compact lies up to 0.3 eV below the one that the barrier counts from. It isn't the zero here, so the barrier may be too low by that much, or the defect may break up before it travels."]}, "warnings_in_any_run_including_those_set_aside": {"cutoff_below_recommended": "The cutoff of 420 eV is below the recommended 500 eV.", "changed_orbitals": "An atom's p, d or f electrons moved to other orbitals or atoms between two SCF runs.", "barrier_in_doubt": "The path is highest at an end point, so it has no barrier, to the accuracy of force_tolerance.", "neb_end_point": "The first end point has a residual force of 0.33 eV/Å, so the barrier from this end point is underestimated.", "neb_electronic_states": "The barrier may be based on energies from two different electronic states.", "lost_moment": "An atom or the cell lost its initial magnetic moment."}, "run_times": ["a first look at one charge, with several r²SCAN relaxations side by side, in our DFT code (81 atoms): 243 s on 16 vCPUs (AMD EPYC).", "a stretch of the search, which is many r²SCAN relaxations and elastic bands, in our DFT code, 6 runs (81 to 251 atoms): 2,790 to 6,839 s each on 16 vCPUs (AMD EPYC).", "r²SCAN single point, in our DFT code, 2 runs (81 atoms): 14 to 15 s each on 16 vCPUs (AMD EPYC).", "r²SCAN single point, at the higher cutoff and on the finer mesh, in our DFT code, 7 runs (251 atoms): 45 to 72 s each on 16 vCPUs (AMD EPYC).", "relaxations in r²SCAN and then in HSE06, in our DFT code, 3 runs (81 atoms): 68 to 72 s each on 16 vCPUs (AMD EPYC).", "elastic bands in r²SCAN and then in HSE06, with their ends' relaxations, in our DFT code, 4 runs (81 atoms): 491 to 607 s each on 16 vCPUs (AMD EPYC).", "HSE06 single point, in our DFT code (81 atoms): 38 s on 16 vCPUs (AMD EPYC).", "r²SCAN single points that test a closed shell against spin-polarised states, in our DFT code, 3 runs (81 to 251 atoms): 44 to 176 s each on 16 vCPUs (AMD EPYC)."]}